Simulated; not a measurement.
{"formula": "Na2LiCdBr5", "space_group": "Cmc2_1", "property": "spin–orbit splittings at the band edges", "method": {"name": "r²SCAN with spin–orbit coupling", "program": "dft", "known_error": "In our tests on 11 semiconductors with no atom heavier than tellurium, r²SCAN's split-off energies were typically 5% under the measured ones (in Carrier and Wei, arXiv:cond-mat/0403409), while its gaps are usually too narrow, and its spin splittings have had only one test against measurement (Sakano et al., arXiv:1205.3005)."}, "notes": ["The bands, and so the gap, were made self-consistent with spin–orbit coupling, with no atom moved.", "Coordinates of k are in the reciprocal axes of the conventional cell.", "The remaining notes are on the crystal's structure and ground state.", "The gap of a halide in r²SCAN+rVV10 is typically 25 to 35% too narrow, by our tests."], "caution": "The crystal's structure or ground state is in some doubt; see the notes after the results.", "values": {"r²SCAN_gap_without_the_coupling_eV": 3.58, "r²SCAN_gap_with_the_coupling_eV": 3.51, "valence_top_at": "near k = (0.03, 1, 0)", "conduction_bottom_at": "Γ", "valence_spin_splitting_meV": 16, "valence_spin_splitting_coefficient_α_eV_Å": 0.19, "conduction_spin_splitting_meV": 0, "conduction_spin_splitting_coefficient_α_eV_Å": "under 0.05"}, "structure": {"cell": {"a": 4.056, "b": 17.202, "c": 13.589}, "sites": [["Na", "4a", 0, 0.086, 0], ["Na", "4a", 0, 0.1232, 0.3368], ["Li", "4a", 0, 0.4387, 0.2232], ["Cd", "4a", 0, 0.2223, 0.6237], ["Br", "4a", 0, 0.0633, 0.6162], ["Br", "4a", 0, 0.2672, 0.9819], ["Br", "4a", 0, 0.2913, 0.2658], ["Br", "4a", 0, 0.3778, 0.6549], ["Br", "4a", 0, 0.5003, 0.386]], "relaxed_in": "r²SCAN+rVV10", "starting_structure": "a calculated one from the Alexandria database"}, "ground_state": {"method": "r²SCAN+rVV10", "program": "dft", "energy_above_hull_meV_per_atom": 37, "magnetic_order": "none"}, "notes_on_the_results": {"notes": ["Without the coupling, neither edge is a threefold level that lies clear of the other bands, so no split-off energy is given.", "Spins at the valence edge: the band's two branches lie 16 meV apart. The edge lies 0.043 Å⁻¹ from the zone-boundary point k = (0, 1, 0), where time reversal makes them meet, and 2.8 meV higher than the band there. Near that point they part by 2αk, with a linear coefficient α of 0.19 eV Å along [1 0 0], 0.06 along [0 1 0], and next to nothing at right angles to both. The spins keep mostly to one axis, along [0 1 0]. Their component along it makes up 95% of their squared length, with each direction of k weighted by its splitting squared. But the spin–orbit field that splits the branches keeps less to one axis than the spins do, since they follow it more fully along some axes than along others. The field's share, which is the largest α² over the sum of α² along α's three principal axes, is 91%, and counts as the overall share. Rashba's pattern makes up 29% of the spins' squared length, with the same weights.", "Spins at the conduction edge: the band's two branches lie within 1 meV of each other. Near Γ they have no splitting that is linear in k, or one with a coefficient under 0.05 eV Å. The fit gives about 0.005, which is too small to be resolved here.", "The remaining notes are on the crystal's structure and ground state.", "The crystal's relaxation moved far from the starting structure."]}, "run_times": {"this_property": ["r²SCAN single point, 2 runs (18 atoms): 14 s (24 k-points) and 29 s (96 k-points) on 4 vCPUs (Intel Xeon).", "r²SCAN single point with band energies, 2 runs (18 atoms, 24 k-points): 12 s (bands at 22 k-points) and 15 s (bands at 52 k-points) on 16 vCPUs (Intel Xeon).", "r²SCAN+SOC single point with band energies (18 atoms, 24 k-points, with a search for the band edges over many further k-points): 92 s on 16 vCPUs (Intel Xeon).", "Together these used 35 vCPU-minutes."]}}